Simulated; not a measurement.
{"formula": "Rh2PtSn2", "space_group": "Cmc2_1", "property": "Bader charges", "method": {"name": "r²SCAN, with Bader's analysis of the density", "program": "our DFT code", "known_error": "In our tests on over 100 crystals, our DFT code's and VASP's mean charges of an element differed by 0.01 e in the median, and by about 0.3 e at most, in perchlorates, where our DFT code's match a calculation with all the electrons."}, "notes": ["Sites are numbered by element in the order of the structure's list, and are given only where an element's atoms differ by 0.05 e or more.", "A Bader charge is not an oxidation state: in a salt it's usually smaller, and in an alloy it also counts how the atoms share the space.", "Our own script averages the atoms' charges, and gives any maximum of the density on a bond between two like atoms of a non-metal or metalloid to those atoms.", "Electrons between the atoms, as in an electride, count as an atom's unless the density has a maximum there.", "The values leave out spin–orbit coupling."], "values": {"mean_charges_e": {"Rh": -0.47, "Pt": -0.78, "Sn": 0.86}, "charges_of_unlike_sites_e": {"Rh1": -0.37, "Rh2": -0.56, "Sn1": 0.82, "Sn2": 0.89}, "mean_basin_volumes_Å3": {"Rh": 17.1, "Pt": 19.5, "Sn": 15.8}}, "structure": {"cell": {"a": 4.145, "b": 14.512, "c": 5.663}, "sites": [["Rh", "4a", 0, 0.0202, 0], ["Rh", "4a", 0, 0.1756, 0.3925], ["Pt", "4a", 0, 0.3838, 0.2215], ["Sn", "4a", 0, 0.2053, 0.9144], ["Sn", "4a", 0, 0.4297, 0.7565]], "relaxed_in": "r²SCAN", "starting_structure": "a calculated one from the Alexandria database"}, "ground_state": {"method": "r²SCAN", "program": "our DFT code", "energy_above_hull_meV_per_atom": 70, "magnetic_order": "none"}, "run_times": {"this_property": ["Our DFT code, r²SCAN single point with Bader charges (10 atoms, 560 k-points): 50 s on 4 vCPUs (AMD EPYC)."]}}